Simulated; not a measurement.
{"formula": "La2Se3", "space_group": "P2_1/m", "property": "lattice thermal conductivity", "of": {"temperature_K": 600}, "method": {"name": "the phonons' Boltzmann equation with three-phonon, four-phonon and isotope scattering, and wave-like tunnelling between branches, on forces from r²SCAN+rVV10", "program": "The DFT code, phono3py 4.13 and FourPhonon 1.3, with our own scripts for the force constants", "known_error": "In our test of r²SCAN near 300 K on 44 crystals that are bonded in three dimensions, it lay typically 13% above single crystals' measured values and 50% above polycrystals', and one in ten was off by a factor of 2."}, "notes": ["The conductivity is a mean over directions, for the perfect lattice as it is at 0 K, whether or not that survives to this temperature.", "The force constants were fitted to the forces in 142 randomly displaced supercells, with Born charges found by perturbation theory with r²SCAN.", "The strongest bonds set the cubic forces' share, which says little of a loosely held atom.", "The carriers' medians are weighted by the heat that each mode carries, and that of the free path needn't be the product of the other two. These medians follow whichever modes still carry the heat, so more scattering can raise them.", "Branches are counted from the lowest at each wavevector.", "The phonons' mesh has 945 wavevectors, and a listed mode's share of the heat is that of all its equivalent wavevectors together. The modes nearest Γ also stand for the longer waves that the mesh misses, so their shares, and those of the lowest frequencies, depend on the mesh.", "Tunnelling between branches is in the conductivity, and is left out of the shares of the heat and of the medians.", "An element's sites are numbered in the order in which the structure lists them.", "Wavevectors q are in the reciprocal axes of the conventional cell."], "caution": "The crystal's structure or ground state is in some doubt; see the notes after the results.", "values": {"conductivity_W_per_m_K": 1.2, "conductivity_by_axis_W_per_m_K": {"a": 1.1, "b": 1.5, "c": 0.98}, "principal_conductivities_W_per_m_K": [0.93, 1.2, 1.5], "isotopically_pure_conductivity_W_per_m_K": 1.2, "conductivity_in_100_nm_grains_W_per_m_K": 1.0, "conductivity_by_axis_within_one_100_nm_grain_W_per_m_K": {"a": 0.96, "b": 1.3, "c": 0.8}, "frequency_below_which_heat_is_carried_in_100_nm_grains_cm-1": {"50%": 53, "90%": 136}, "percent_of_heat_by_the_lowest_three_branches_in_100_nm_grains": 54, "lattice_thermal_diffusivity_mm2_per_s": 0.9, "isochoric_heat_capacity_MJ_per_m3_K": 1.36, "heat_carriers": {"median_free_path_nm": 8.1, "median_speed_km_per_s": 1.9, "median_lifetime_ps": 4.6, "percent_of_heat_capacity_that_carries_half_the_heat": 2.0}, "frequency_below_which_heat_is_carried_cm-1": {"50%": 44, "90%": 123}, "percent_of_heat_by_frequency_cm-1": {"0 to 20": 17, "20 to 40": 29, "40 to 60": 18, "60 to 80": 13, "80 to 100": 8, "100 to 120": 5, "120 to 140": 3, "140 to 160": 3, "160 to 180": 2, "over 180": 3}, "percent_of_heat_by_branch": {"1": 19, "2": 23, "3": 19, "4": 4, "5": 4, "6": 4, "7 to 30": 27}, "modes_that_carry_the_most_heat": [{"branch": 2, "at": "q = (0, 1/15, 1/7)", "equivalent_wavevectors": 4, "frequency_cm-1": 18, "speed_km_per_s": 2.3, "lifetime_ps": 61, "percent_of_heat": 2.9}, {"branch": 3, "at": "q = (0, 1/15, 0)", "equivalent_wavevectors": 2, "frequency_cm-1": 22, "speed_km_per_s": 4.2, "lifetime_ps": 20, "percent_of_heat": 2.0}, {"branch": 3, "at": "q = (1/9, 0, 0)", "equivalent_wavevectors": 2, "frequency_cm-1": 18, "speed_km_per_s": 4.0, "lifetime_ps": 28, "percent_of_heat": 1.9}, {"branch": 3, "at": "q = (1/9, 1/15, 0)", "equivalent_wavevectors": 4, "frequency_cm-1": 27, "speed_km_per_s": 3.9, "lifetime_ps": 14, "percent_of_heat": 1.9}, {"branch": 3, "at": "q = (0, 0, 1/7)", "equivalent_wavevectors": 2, "frequency_cm-1": 22, "speed_km_per_s": 3.9, "lifetime_ps": 19, "percent_of_heat": 1.7}, {"branch": 2, "at": "q = (1/9, 0, 0)", "equivalent_wavevectors": 2, "frequency_cm-1": 9, "speed_km_per_s": 2.0, "lifetime_ps": 87, "percent_of_heat": 1.5}, {"branch": 2, "at": "q = (1/9, 1/15, 1/7)", "equivalent_wavevectors": 4, "frequency_cm-1": 21, "speed_km_per_s": 2.2, "lifetime_ps": 31, "percent_of_heat": 1.2}, {"branch": 1, "at": "q = (1/9, 0, 0)", "equivalent_wavevectors": 2, "frequency_cm-1": 8, "speed_km_per_s": 1.9, "lifetime_ps": 79, "percent_of_heat": 1.2}], "heat_capacity_weighted_anharmonic_linewidth_percent_of_frequency": 3.1, "cubic_forces_at_classical_thermal_displacements_percent_of_harmonic": 26, "four_phonon_percent_of_heat_carrying_phonons_scattering": 10, "tunnelling_percent_of_conductivity": 15}, "structure": {"cell": {"a": 8.346, "b": 4.262, "c": 8.511, "beta": 93.17}, "sites": [["La", "2e", 0.1878, 0.25, 0.1428], ["La", "2e", 0.2642, 0.25, 0.617], ["Se", "2e", 0.4853, 0.25, 0.3277], ["Se", "2e", 0.8214, 0.25, 0.1089], ["Se", "2e", 0.8829, 0.25, 0.6223]], "relaxed_in": "r²SCAN+rVV10", "starting_structure": "a calculated one from the Alexandria database"}, "ground_state": {"method": "r²SCAN+rVV10", "program": "dft", "energy_above_hull_meV_per_atom": 76, "magnetic_order": "none"}, "notes_on_the_results": {"notes": ["The direction of the lowest principal value lies 25° from c.", "The conductivity would be 11% higher without four-phonon scattering, and unchanged in the relaxation-time approximation.", "Our own correction for the longest sound waves, which phono3py's mesh samples poorly, gives 8% of the conductivity.", "The grains' walls are taken to scatter every phonon. The conductivity in grains includes 0.18 W/(m K) of tunnelling, which was calculated again with the walls' scattering added to the modes' widths. The values by axis within one grain include tunnelling.", "Tunnelling isn't calculated again for the mean values without four-phonon scattering and with one isotope of each element, but is held at 0.18 W/(m K).", "By the fitted force constants, the lowest optical mode at Γ is 54 cm⁻¹, with 72% of its kinetic energy on La (48% on La1 and 24% on La2) and 28% on Se (16% on Se2); and the lowest mode of the waves that double the cell, at q = (1/2, 0, 0), is 29 cm⁻¹, moving the atoms mostly along b, with 59% of its kinetic energy on La (48% on La1 and 11% on La2) and 41% on Se (24% on Se2 and 16% on Se3). Under 40 cm⁻¹ the fit can be off by tens of cm⁻¹, and can hide a weak instability. A mode can be low because its atoms are heavy, so these shares needn't show which atom is held most loosely.", "A separate calculation of its harmonic spectrum, by frozen waves, found no imaginary mode at its own wavevectors.", "The remaining notes are on the crystal's structure and ground state.", "The crystal lies 76 meV per atom above another structure of this formula, one built by analogy with a form of Pm₂Se₃, in space group Pnma.", "At its size, the gap in r²SCAN+rVV10 is typically 20 to 40% too narrow, by our tests, and can be under half the real one."]}, "run_times": {"this_property": ["Drawing of randomly displaced supercells: 1 s on 4 vCPUs (Intel Xeon).", "r²SCAN+rVV10 single point, 146 runs: from 8 s (30 atoms, 8 k-points) to 86 s (50 atoms, 18 k-points) on 16 vCPUs, summing to 57 min.", "r²SCAN DFPT permittivity and Born charges with their ground state (10 atoms, 72 k-points, further k-points of its own for the field's response): 65 s on 16 vCPUs (Intel Xeon).", "phono3py and FourPhonon, phonon Boltzmann transport with three-phonon scattering and randomly sampled four-phonon processes, after a fit of force constants to given forces (10 atoms, 945 three-phonon q-points): 5.4 min on 16 vCPUs (AMD EPYC).", "Together these used 17 vCPU-hours."]}}